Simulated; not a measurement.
{"formula": "Zn4TeSe3", "space_group": "P-43m", "property": "lattice thermal conductivity", "of": {"temperature_K": 600}, "method": {"name": "the phonons' Boltzmann equation with three-phonon, four-phonon and isotope scattering, and wave-like tunnelling between branches, on forces from r²SCAN+rVV10", "program": "The DFT code, phono3py 4.13 and FourPhonon 1.3, with our own scripts for the force constants", "known_error": "In our tests near 300 K, some in PBEsol, crystals that were too anharmonic for this method or had imaginary modes came out at 0.3 to 4 times the measured value."}, "notes": ["The conductivity is the ordered model's. Scattering by disorder is left out, so the disordered alloy's may be several times lower, above all where it mixes unlike masses.", "Wavevectors q are in the reciprocal axes of the conventional cell.", "The values leave out spin–orbit coupling.", "The remaining notes are on the crystal's structure and ground state.", "The gap in r²SCAN+rVV10 is typically 20 to 30% too narrow, by our tests.", "With spin–orbit coupling a gap in r²SCAN+rVV10 is usually too narrow, so it needn't be nearer the real one than the gap without."], "caution": "Some of these results are doubtful; see the notes after them.", "values": {"conductivity_W_per_m_K": null}, "structure": {"cell": {"a": 5.754}, "sites": [["Zn", "4e", 0.2591, 0.2591, 0.2591], ["Te", "1a", 0, 0, 0], ["Se", "3c", 0, 0.5, 0.5]], "relaxed_in": "r²SCAN+rVV10", "starting_structure": "an ordered model of a disordered alloy, made by putting other elements into a structure from the Materials Project or the Crystallography Open Database and relaxing it with the learned potential PET-OMat"}, "ground_state": {"method": "r²SCAN+rVV10", "program": "dft", "energy_above_hull_meV_per_atom": 20, "magnetic_order": "none"}, "notes_on_the_results": {"notes": ["The conductivity isn't settled, since in displacements as large as thermal motion's at 600 K the cubic forces are 30.9% of the harmonic ones, and we trust force constants of the lattice at rest only up to 30%. Its phonons' widths are on average 3.0% of their frequencies. The fitted force constants give no imaginary phonon.", "The solution itself came to 5.99 W/(m K), as a mean over directions. That and the figures below may be far off, and count as no values. In our tests, crystals that were too anharmonic mostly came out at 0.4 to 0.9 times their measured conductivities, but CuI at 4 times. The force constants were fitted to the forces in 78 randomly displaced supercells, with Born charges found by perturbation theory with r²SCAN.", "The heat capacity is 1.72 MJ/(m³ K). In displacements as large as classical thermal motion's, the cubic forces are 31% of the harmonic ones. The strongest bonds set that figure, which says little of a loosely held atom. Over all the modes, most of which carry little heat, the phonons' widths are on average 3.0% of their frequencies, and would be 1.6% without four-phonon scattering. Four-phonon collisions make 28% of the scattering of those that carry the heat.", "Half of the heat is carried by phonons below 40 cm⁻¹, and nine tenths below 96, in a spectrum that reaches 239. Half is carried by free paths of over 78 nm, in modes that hold 1.2% of the heat capacity. Half is carried by phonons that are faster than 2.3 km/s, and half by those that live longer than 29 ps. These medians follow whichever modes still carry the heat, so more scattering can raise them.", "By frequency, in steps of 20 cm⁻¹ from zero, the shares of the heat are 12, 38, 25, 11, 5, 4 and 2%, with 4% above 140. By branch, counted from the lowest at each wavevector, the first 6 carry 29, 23, 23, 1, 2 and 3%, and the other 18 together 18%.", "These are the 8 modes with the largest shares of the heat on this mesh of 1,331 wavevectors, each with its number of equivalent wavevectors, its frequency, speed and lifetime, and their joint share: branch 3 at q = (1/11, 1/11, 0), ×12, 33 cm⁻¹, 4.2 km/s, 70 ps, 6.8%; branch 3 at q = (1/11, 0, 0), ×6, 21 cm⁻¹, 4.0 km/s, 110 ps, 5.5%; branch 1 at q = (1/11, 0, 0), ×6, 14 cm⁻¹, 2.5 km/s, 170 ps, 3.5%; branch 2 at q = (1/11, 0, 0), ×6, 14 cm⁻¹, 2.5 km/s, 170 ps, 3.5%; branch 1 at q = (2/11, 1/11, 0), ×24, 23 cm⁻¹, 2.4 km/s, 67 ps, 3.3%; branch 3 at q = (2/11, 1/11, 0), ×24, 49 cm⁻¹, 3.9 km/s, 25 ps, 3.2%; branch 1 at q = (1/11, 1/11, 0), ×12, 13 cm⁻¹, 1.7 km/s, 160 ps, 2.5%; branch 1 at q = (3/11, 2/11, 1/11), ×48, 35 cm⁻¹, 1.9 km/s, 44 ps, 2.3%. The modes nearest Γ also stand for the longer waves that the mesh misses, so their shares, and those of the lowest frequencies, depend on the mesh. The four-phonon rates are sampled at random, so the lifetime and share of a mode that is scattered mostly that way can be far off.", "It would be 44% higher without four-phonon scattering, 1% higher with one isotope of each element, and 2% lower by relaxation times, which treat every collision as resisting the flow. Tunnelling between modes gives 4% of it, or 0.22 W/(m K), which is left out of the shares of the heat above. Tunnelling isn't calculated again for any figure in grains, with one isotope or without four-phonon scattering. Our own correction for the longest sound waves, which phono3py's mesh samples poorly, gives 11% of the conductivity. In grains of 100 nm, whose walls scatter every phonon, it is 3.52 W/(m K), or 59% as much.", "A separate calculation of its harmonic spectrum, by frozen waves, found no imaginary mode at its own wavevectors."]}, "run_times": {"this_property": ["Drawing of randomly displaced supercells: 1 s on 4 vCPUs (Intel Xeon).", "r²SCAN+rVV10 single point, 58 runs: from 6 s (32 atoms, 2×2×2 k-mesh) to 21 s (40 atoms, 16 k-points) on 16 vCPUs, summing to 11 min.", "r²SCAN+rVV10 single point, 24 runs: from 12 s (24 atoms, 2×2×2 k-mesh) to 29 s (40 atoms, 4 k-points) on 4 vCPUs (AMD EPYC), summing to 7.7 min.", "r²SCAN DFPT permittivity and Born charges with their ground state (8 atoms, 5×5×5 k-mesh, 7×7×7 k-mesh for the density and further k-points of its own for the field's response): 69 s on 4 vCPUs (AMD EPYC).", "phono3py and FourPhonon, phonon Boltzmann transport with three-phonon scattering and randomly sampled four-phonon processes, after a fit of force constants to given forces (8 atoms, 1,331 three-phonon q-points): 51 s on 16 vCPUs (Intel Xeon).", "Together these used 3.7 vCPU-hours."]}}